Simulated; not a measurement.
{"formula": "Zn8TeSe7", "space_group": "F-43m", "property": "point defect", "of": {"defect": "N on Te's site"}, "method": {"name": "HSE06 supercell at one k-point, with the atoms relaxed from where r²SCAN left them after a search in PBEsol, and corrected for its size, with r²SCAN's changes of energy in a larger supercell of 128 atoms", "program": "VASP 6.6.1, with our DFT code for the band gap and the permittivities, and pydefect 0.10.1 for the correction", "known_error": "Only two deep acceptors' levels were checked, which were 0.06 and 0.13 eV deeper than measured; those tests had no larger supercell and no relaxation in the hybrid."}, "notes": ["Charges from +1 to −1 were calculated, in a supercell of 64 atoms whose images lie 11.4 Å apart. There, at one mean-value k-point, away from Γ, VASP relaxed eight defect structures with PBEsol, and then, with r²SCAN, the best at each charge that the defect held. A relaxation stops, often at its first step in the second functional, once it is predicted to gain under 4 meV more in the first or 8 meV in the second, and that gain is counted. One that runs out of steps may have up to 50 meV left. The size correction (after Kumagai and Oba) uses a static permittivity of 9.7.", "Only the nearest neighbours are listed, so longer bonds may be left out.", "A shallow level's depth isn't the hybrid's own, since the model takes its mass and permittivity from the study in r²SCAN.", "The remaining notes are on the crystal's structure and ground state.", "The gap in r²SCAN is typically 20 to 30% too narrow, by our tests.", "With spin–orbit coupling a gap in r²SCAN is usually too narrow, so it needn't be nearer the real one than the gap without."], "caution": "Some of these results are doubtful; see the notes after them.", "values": {"host_band_gap_eV": 2.12, "stable_charges": [0, -1], "transition_levels": [{"charges": "0/-1", "above_valence_band_eV": 0.1, "below_conduction_band_eV": 2.02, "kind": "shallow acceptor"}]}, "structure": {"cell": {"a": 11.449}, "sites": [["Zn", "16e", 0.1299, 0.1299, 0.1299], ["Zn", "16e", 0.6247, 0.6247, 0.6247], ["Te", "4a", 0, 0, 0], ["Se", "4b", 0.5, 0.5, 0.5], ["Se", "24g", 0.5005, 0.25, 0.25]], "relaxed_in": "r²SCAN", "starting_structure": "an ordered model of a disordered alloy, made by putting other elements into a structure from the Materials Project or the Crystallography Open Database and relaxing it with the learned potential PET-OMat"}, "ground_state": {"method": "r²SCAN", "program": "our DFT code", "energy_above_hull_meV_per_atom": 13, "magnetic_order": "none"}, "notes_on_the_results": {"notes": ["VASP then relaxed the perfect cell and three of the defect's structures in HSE06, on the same lattice. The perfect cell's atoms hardly moved. The valence-band top is the perfect cell's highest level, moved by r²SCAN's step from its k-point to the true top, and the gap of 2.1 eV is HSE06's by our DFT code. These values leave out spin–orbit coupling, which narrows the ground state's gap by 0.16 eV.", "With r²SCAN, VASP also relaxed the states that are stable or nearly so in a larger supercell, of 128 atoms whose images lie 16.2 Å apart, and corrected them likewise. That changed their energies by −0.07 eV at −1. HSE06 wasn't run in that cell, and its energies at those charges are given the same changes.", "As the Fermi level rises through the gap, the defect's charge goes from 0 to −1. (0/−1) is shallow: no deeper state of its hole was found, and a hydrogen-like model with a calculated band mass of 0.7 free-electron masses binds it by roughly 0.1 eV. No positive state was found to be stable in the gap (though the crossing (+1/−1) lies only 0.20 eV inside the valence band).", "Counting from the valence-band top, the study from r²SCAN's energies, in the same gap, has (0/−1) shallow, about 0.1 eV from the valence-band top by a hydrogen-like model.", "At a charge of −1, it has 4 Zn at 1.97 Å, where Te had 4 Zn at 2.58 Å.", "At a charge of +1 it can rearrange, but the best such structure that was found misses being stable by 0.51 eV where it comes nearest: it has 4 Zn at 1.95 Å, where Te had 4 Zn at 2.58 Å, and 2 Se atoms have moved 0.9 Å towards the defect's site.", "In HSE06 some of the charge is in a band at a charge of 0, so that state is left out.", "The defect's own relaxation in HSE06 gained 0.01 eV at +1 and 0.00 eV at −1.", "These further numbers aren't settled. A state at a charge of 0 isn't counted, since some of the charge is in a band. If it is counted, then by HSE06's own states, at +1, 0 and −1, (0/−1) lies 0.02 eV above the valence-band top. The energy of so spread a hole depends on the cell. At its one k-point, the perfect crystal's highest filled level lies 0.13 eV below the valence-band top, and the hole gains up to 0.09 eV by exchange with itself."]}, "run_times": {"this_property": ["Our DFT code, r²SCAN single point (16 atoms, 3×3×3 k-mesh): 9 s on 4 vCPUs (Intel Xeon 6975P-C).", "Our DFT code, HSE06 single point with band energies (16 atoms, 3×3×3 k-mesh, bands at 1 k-point): 46 s on 16 vCPUs (AMD EPYC).", "Our DFT code, r²SCAN single point with band energies (16 atoms, 4×4×4 k-mesh, bands at 4 k-points): 11 s on 4 vCPUs (AMD EPYC).", "Our DFT code, r²SCAN DFPT Γ-point phonons, permittivity and Born charges with their ground state (16 atoms, 4×4×4 k-mesh, 4×4×4 k-mesh for the density and further k-points of its own for the field's response): 81 s on 16 vCPUs (AMD EPYC).", "pydefect, finite-size charge corrections, 10 runs: 2 to 3 s each on 4 vCPUs (AMD EPYC), summing to 24 s.", "Its runs, timed or not, include those on the perfect crystal, and the semilocal search for the defect's structures."]}}